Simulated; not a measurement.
{"formula": "Ba2AgZn3", "space_group": "Fmmm", "property": "Bader charges", "method": {"name": "r²SCAN, with Bader's analysis of the density", "program": "our DFT code", "known_error": "In our tests on over 100 crystals, our DFT code's and VASP's mean charges of an element differed by 0.01 e in the median, and by about 0.3 e at most, in perchlorates, where our DFT code's match a calculation with all the electrons."}, "notes": ["A Bader charge is not an oxidation state: in a salt it's usually smaller, and in an alloy it also counts how the atoms share the space.", "Our own script averages the atoms' charges, and gives any maximum of the density on a bond between two like atoms of a non-metal or metalloid to those atoms.", "Electrons between the atoms, as in an electride, count as an atom's unless the density has a maximum there."], "values": {"mean_charges_e": {"Ba": 1.19, "Ag": -0.83, "Zn": -0.52}, "mean_basin_volumes_Å3": {"Ba": 29.9, "Ag": 31.2, "Zn": 27.0}}, "structure": {"cell": {"a": 9.163, "b": 9.318, "c": 16.096}, "sites": [["Ba", "8f", 0.25, 0.25, 0.25], ["Ba", "8g", 0.242, 0, 0], ["Ag", "8i", 0, 0, 0.1676], ["Zn", "8i", 0, 0, 0.3366], ["Zn", "16m", 0, 0.2443, 0.4177]], "relaxed_in": "r²SCAN", "starting_structure": "a calculated one from the Alexandria database"}, "ground_state": {"method": "r²SCAN", "program": "our DFT code", "energy_above_hull_meV_per_atom": 27, "magnetic_order": "none"}, "run_times": {"this_property": ["Our DFT code, r²SCAN single point with Bader charges (12 atoms, 256 k-points): 19 s on 16 vCPUs (AMD EPYC)."]}}